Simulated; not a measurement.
{"series": "Wet etching by peracetic acid, as an oxidant, with 3 further water molecules: Si–H, with SiH₃ or OSiH₃ on the centre", "what_changes": "the number of OSiH₃ groups on the centre", "about": "These values are gathered from the members' own records, and the series may have further members that aren't given here. A pair of members is compared in the methods that have both. The methods disagree on it if two put it in opposite orders, each by more than any stated margin, and it's otherwise too close to tell if one is within that margin. Signs are counted likewise. A percentage is null where the mean size is within the margin. Agreement between methods doesn't show that they're right.", "quantities": [{"quantity": "the free-energy barrier at 25 °C, in kJ/mol, as the largest rise from the separate reactants, their complex or an intermediate", "methods_and_checks": ["Each cluster is a free molecule, whose name gives the bond that breaks after a dash, or as atoms 1 and 2 of its SMILES, and one step's rate isn't a film's etch rate. The functionals' values are def2-TZVPD single points by PySCF 2.15.1, in SMD water unless another continuum is named, on B3LYP-D4's structures, which a learned potential proposed, and with B3LYP-D4's vibrations. Any CCSD(T) is Psi4 1.11's DLPNO, with MP2's correction to the basis limit and ωB97M-V's solvation. The separate reactants are the cluster alone, and the etchant with its waters, each at 1 mol/L but for water, which is pure. Every method's barrier is along the path whose top is the lowest found by ωB97M-V, though it may start from a minimum beside that path, and every method's highest free energy is on that same path, which needn't be the lowest by the other methods. These calculations missed their check against measurements. ωB97M-V's barriers are 13 kJ/mol (17%) off on average for molecules in water, and order 49 of 53 clearly different pairs rightly, but its differences are about as far off as the measured ones are large. Against films' etch rates it's 27 kJ/mol (30%) off for Si, Ge and their compounds, and 44 (54%) too low for metals' oxides. It orders only 24 of 35 clear pairs of films rightly, and wrongly makes nitride faster than silica in dilute HF, and Ge slower than Si in H₂O₂.", "In our oxidations by peroxides, ωB97M-V is on average 14 kJ/mol (about 12% of the barrier) above CCSD(T) at 100 highest saddles whose O–O is over 1.7 Å, by up to 49, but on average level with it at 292 shorter ones. So a barrier with a long O–O is probably too high, and its choice between two mechanisms with unlike O–O lengths is unreliable.", "The products' complex is the lowest oxidised form that was found, which may lie further steps beyond the last saddle."], "members": [{"member": "Si(SiH₃)₃–H", "note": "Oxidation in one step. Its record lists a doubt.", "ωB97M-V": 143.7, "LC-ωPBE-D3(BJ)": 163.0, "ωB97M-V in C-PCM": 155.1}, {"member": "Si(OSiH₃)(SiH₃)₂–H", "note": "Oxidation in several steps.", "ωB97M-V": 106.0, "PBE0-D3(BJ)": 92.2, "r²SCAN-D4": 66.6, "LC-ωPBE-D3(BJ)": 117.9, "ωB97M-V in C-PCM": 118.5}, {"member": "Si(OSiH₃)₂(SiH₃)–H", "note": "Oxidation in several steps.", "ωB97M-V": 101.5, "PBE0-D3(BJ)": 85.9, "r²SCAN-D4": 56.0, "LC-ωPBE-D3(BJ)": 114.5, "ωB97M-V in C-PCM": 114.3}, {"member": "Si(OSiH₃)₃–H", "note": "Oxidation in several steps.", "ωB97M-V": 111.4, "PBE0-D3(BJ)": 96.0, "r²SCAN-D4": 62.4, "LC-ωPBE-D3(BJ)": 126.7, "ωB97M-V in C-PCM": 121.6}]}, {"quantity": "the path's highest free energy above the separate reactants at 25 °C, in kJ/mol", "methods_and_checks": ["Each cluster is a free molecule, whose name gives the bond that breaks after a dash, or as atoms 1 and 2 of its SMILES, and one step's rate isn't a film's etch rate. The functionals' values are def2-TZVPD single points by PySCF 2.15.1, in SMD water unless another continuum is named, on B3LYP-D4's structures, which a learned potential proposed, and with B3LYP-D4's vibrations. Any CCSD(T) is Psi4 1.11's DLPNO, with MP2's correction to the basis limit and ωB97M-V's solvation. The separate reactants are the cluster alone, and the etchant with its waters, each at 1 mol/L but for water, which is pure. Every method's barrier is along the path whose top is the lowest found by ωB97M-V, though it may start from a minimum beside that path, and every method's highest free energy is on that same path, which needn't be the lowest by the other methods. These calculations missed their check against measurements. ωB97M-V's barriers are 13 kJ/mol (17%) off on average for molecules in water, and order 49 of 53 clearly different pairs rightly, but its differences are about as far off as the measured ones are large. Against films' etch rates it's 27 kJ/mol (30%) off for Si, Ge and their compounds, and 44 (54%) too low for metals' oxides. It orders only 24 of 35 clear pairs of films rightly, and wrongly makes nitride faster than silica in dilute HF, and Ge slower than Si in H₂O₂.", "In our oxidations by peroxides, ωB97M-V is on average 14 kJ/mol (about 12% of the barrier) above CCSD(T) at 100 highest saddles whose O–O is over 1.7 Å, by up to 49, but on average level with it at 292 shorter ones. So a barrier with a long O–O is probably too high, and its choice between two mechanisms with unlike O–O lengths is unreliable.", "The products' complex is the lowest oxidised form that was found, which may lie further steps beyond the last saddle."], "members": [{"member": "Si(SiH₃)₃–H", "ωB97M-V": 143.7, "LC-ωPBE-D3(BJ)": 163.0, "ωB97M-V in C-PCM": 155.1}, {"member": "Si(OSiH₃)(SiH₃)₂–H", "ωB97M-V": 106.0, "PBE0-D3(BJ)": 92.2, "r²SCAN-D4": 66.6, "LC-ωPBE-D3(BJ)": 117.9, "ωB97M-V in C-PCM": 118.5}, {"member": "Si(OSiH₃)₂(SiH₃)–H", "ωB97M-V": 101.5, "PBE0-D3(BJ)": 85.9, "r²SCAN-D4": 56.0, "LC-ωPBE-D3(BJ)": 114.5, "ωB97M-V in C-PCM": 114.3}, {"member": "Si(OSiH₃)₃–H", "ωB97M-V": 111.4, "PBE0-D3(BJ)": 96.0, "r²SCAN-D4": 62.4, "LC-ωPBE-D3(BJ)": 126.7, "ωB97M-V in C-PCM": 121.6}]}, {"quantity": "the free energy of the whole reaction with the neutral reagent, between separate molecules with no explicit water at 25 °C, in kJ/mol", "methods_and_checks": ["Each cluster is a free molecule, whose name gives the bond that breaks after a dash, or as atoms 1 and 2 of its SMILES, and one step's rate isn't a film's etch rate. The functionals' values are def2-TZVPD single points by PySCF 2.15.1, in SMD water unless another continuum is named, on B3LYP-D4's structures, which a learned potential proposed, and with B3LYP-D4's vibrations. Any CCSD(T) is Psi4 1.11's DLPNO, with MP2's correction to the basis limit and ωB97M-V's solvation. The separate reactants are the cluster alone, and the etchant with its waters, each at 1 mol/L but for water, which is pure.", "Against eight measured equilibria, ωB97M-V's net reactions are 28 kJ/mol (109%) too favourable for the four in which HF replaces a borate's OH, and 6 (47%) off on average for the rest."], "members": [{"member": "Si(SiH₃)₃–H", "ωB97M-V": -395.1, "PBE0-D3(BJ)": -386.7, "r²SCAN-D4": -381.6, "LC-ωPBE-D3(BJ)": -396.7, "CCSD(T)": -402.4, "ωB97M-V in C-PCM": -390.6}, {"member": "Si(OSiH₃)(SiH₃)₂–H", "ωB97M-V": -434.4, "PBE0-D3(BJ)": -424.4, "r²SCAN-D4": -420.6, "LC-ωPBE-D3(BJ)": -435.4, "CCSD(T)": -442.4, "ωB97M-V in C-PCM": -430.1}, {"member": "Si(OSiH₃)₂(SiH₃)–H", "ωB97M-V": -452.6, "PBE0-D3(BJ)": -442.9, "r²SCAN-D4": -440.7, "LC-ωPBE-D3(BJ)": -453.3, "CCSD(T)": -461.1, "ωB97M-V in C-PCM": -447.9}, {"member": "Si(OSiH₃)₃–H", "ωB97M-V": -446.1, "PBE0-D3(BJ)": -437.6, "r²SCAN-D4": -435.1, "LC-ωPBE-D3(BJ)": -448.0, "CCSD(T)": -455.3, "ωB97M-V in C-PCM": -442.2}], "agreement": {"margin": 4.0, "all methods": {"on_each_member's_sign": {"agree": 4, "disagree": 0}, "on_each_pair's_order": {"agree": 6, "disagree": 0}}, "PBE0-D3(BJ) against ωB97M-V": {"on_each_member's_sign": {"agree": 4, "disagree": 0}, "on_each_pair's_order": {"agree": 6, "disagree": 0}, "mean_difference": 9.15, "mean_absolute_difference_as_percent_of_the_mean_size": 2.1, "mean_absolute_difference_in_changes_between_members_as_percent_of_their_mean_size": 3.3}, "r²SCAN-D4 against ωB97M-V": {"on_each_member's_sign": {"agree": 4, "disagree": 0}, "on_each_pair's_order": {"agree": 6, "disagree": 0}, "mean_difference": 12.5, "mean_absolute_difference_as_percent_of_the_mean_size": 2.9, "mean_absolute_difference_in_changes_between_members_as_percent_of_their_mean_size": 5.4}, "LC-ωPBE-D3(BJ) against ωB97M-V": {"on_each_member's_sign": {"agree": 4, "disagree": 0}, "on_each_pair's_order": {"agree": 6, "disagree": 0}, "mean_difference": -1.3, "mean_absolute_difference_as_percent_of_the_mean_size": 0.3, "mean_absolute_difference_in_changes_between_members_as_percent_of_their_mean_size": 2.3}, "CCSD(T) against ωB97M-V": {"on_each_member's_sign": {"agree": 4, "disagree": 0}, "on_each_pair's_order": {"agree": 6, "disagree": 0}, "mean_difference": -8.25, "mean_absolute_difference_as_percent_of_the_mean_size": 1.9, "mean_absolute_difference_in_changes_between_members_as_percent_of_their_mean_size": 3.4}, "ωB97M-V in C-PCM against ωB97M-V": {"on_each_member's_sign": {"agree": 4, "disagree": 0}, "on_each_pair's_order": {"agree": 6, "disagree": 0}, "mean_difference": 4.35, "mean_absolute_difference_as_percent_of_the_mean_size": 1.0, "mean_absolute_difference_in_changes_between_members_as_percent_of_their_mean_size": 1.4}}}]}